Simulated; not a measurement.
{"formula": "Ta2W2O11", "space_group": "R-3m", "property": "band gap", "method": {"name": "HSE06, without phonons or spin–orbit coupling, but for the values that name the coupling", "program": "dft", "known_error": "In our tests on 35 oxides of early transition metals to which it gave over 4 eV, HSE06's gap was always wider than the measured one, mostly an edge of absorption, by 1.0 eV on average."}, "notes": ["The change that spin–orbit coupling makes to the gap is from HSE06 made self-consistent with it.", "Coordinates of k are in the reciprocal axes of the conventional cell."], "structure": {"cell": {"a": 5.644, "c": 24.98}, "sites": [["Ta", "6c", 0, 0, 0.1271], ["W", "6c", 0, 0, 0.3843], ["O", "6c", 0, 0, 0.3153], ["O", "9d", 0.5, 0, 0.5], ["O", "18h", 0.1611, 0.8389, 0.0754]], "relaxed_in": "r²SCAN+rVV10", "starting_structure": "a calculated one from the Open Quantum Materials Database"}, "values": {"band_gap_eV": 4.34, "gap_type": "direct", "valence_top_at": "Γ", "conduction_bottom_at": "Γ", "least_direct_gap_eV": 4.34, "band_gap_with_spin_orbit_eV": 4.2, "least_direct_gap_with_spin_orbit_eV": 4.2}, "ground_state": {"method": "r²SCAN+rVV10", "program": "dft", "energy_above_hull_meV_per_atom": 58, "band_gap_eV": 3.36, "band_gap_with_spin_orbit_eV": 3.21, "magnetic_order": "none"}, "notes_on_the_results": {"notes": ["The valence bands are as high at the zone-boundary point k = (0, 0, 1.5), to within 0.01 eV."]}, "run_times": {"this_property": ["HSE06 single point with band energies, 2 runs (15 atoms, 25 k-points): 15 s (bands at 1 k-point) and 17 s (bands at 2 k-points) on 16 vCPUs (AMD EPYC).", "HSE06+SOC single point with band energies (15 atoms, 25 k-points, bands at 1 k-point): 61 s on 16 vCPUs (AMD EPYC).", "Together these used 25 vCPU-minutes."]}}